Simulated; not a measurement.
{"step": "MoO2Cl2* + H* → MoO2Cl* + HCl*", "face": "Mo(110)", "about": "Part of a network of reactions for the thermal atomic layer deposition of Mo on itself. The slab was cut from the crystal at rev-vdW-DF2's lattice (a = 3.149 Å), and is 6.7 Å thick, with its lowest 50% of atoms held. In rev-vdW-DF2's tests of this slab with Cl, CO and an adatom, a finer k-mesh than the energies' moved an energy of adsorption by up to 0.03 eV (1.5%), a wider cell (where the site was the same) by 0.02 eV (0.8%), and more held layers by 0.02 eV (0.9%), where the percentages are of those energies' mean size. ", "method": "Plane-wave PAW DFT in our DFT code. rev-vdW-DF2 made the structures and vibrations, from starts that learned potentials proposed, and r²SCAN+rVV10, optB88-vdW and RPBE are single points on those structures. optB88-vdW is close kin to rev-vdW-DF2, so their agreement shows little, and RPBE has no dispersion, so it binds large fragments too weakly. A star marks what is adsorbed. Each fragment is alone in its cell on a clean face, where a film that grows is crowded and rough. Energies are electronic, with no zero-point energy unless they say so. The slab is Mo64, with its lowest 32 atoms held, in a cell of 1.12 nm² by 27.5 Å, with a dipole correction. Its k-mesh is 2×2 shifted for structures and 3×3 for energies, which are extrapolated from a Gaussian smearing of 0.2 eV. Each energy had a search for lower electronic states. rev-vdW-DF2's also tested for a magnet, and the other methods have spin only where it found one. Wavenumbers are with the slab held still, so by the reduced mass the stretch of a bond to one of its atoms is too low, by up to about half where that atom is much the lighter. Reactants and products are each at their lowest found, and apart, from runs that aren't among those timed here. For a metal complex that any cycle doses, a whole silane, H2, O2, O3 and N2O, that is only among the forms in which it lands from the gas. Atoms count as bonded within 1.22 times the sum of their covalent radii plus 0.1 Å, and hollows of different stacking aren't told apart.", "search": "The learned potential PET-MAD began 36 scans and 80 guesses with the bonds half made, and refined the lowest. Another learned potential climbed from 32 copies of the lowest tops. DFT tried 2 of the lowest paths, and a lower one may exist. Moves between sites and conformers are taken to be faster than the step. One calculator jumped between all these structures, which is the likely cause of any warning on its trajectory's energy.", "known_errors": ["Against 15 barriers of small molecules on Ru, Rh, Ir and NiAl, derived from measurements (three are those of functionals that match molecular beams, one of them RPBE), the mean absolute error was 0.41 eV (46% of the mean size) in rev-vdW-DF2, 0.50 (55%) in r²SCAN+rVV10, 0.35 (39%) in optB88-vdW and 0.16 (18%) in RPBE. On average rev-vdW-DF2 put the 7 from the gas 0.56 eV (77%) too low, the 5 splittings on the surface 0.29 eV (31%) too low and the 3 recombinations 0.28 eV (22%) too high. In rev-vdW-DF2, 29 differences between them of over 0.2 eV (0.87 on average) were 58% off, and 86% had the right sign. So rev-vdW-DF2 missed our pass mark (0.2 eV and 25%, with differences under 50% off and 85% right in sign). RPBE met it. Trends between faces are barely tested. No measured case had a halogen, a precursor or a large ligand, or was on Mo or a silicide.", "In all 26 whole reactions that were checked against tabulated enthalpies (of metal halides, carbonyls and RuO₄), all four methods put the way from the gaseous precursor to the film too far uphill, by a mean 1.6 to 1.9 eV a molecule (47% to 57% of the mean size). Their spread doesn't show this error, and how it's shared among the steps is unknown.", "A random 162 steps were searched again on PET-MAD alone, about three times as hard and from another seed. In rev-vdW-DF2 its top was over 0.1 eV lower (about 14% of a typical barrier) in 24, and that much higher in 11. Only 10 of the lower ones were converged saddles that lead to the products, and those were at most 0.5 eV lower.", "As a test of the program alone, VASP made r²SCAN+rVV10 single points on the same structures for 1099 steps of smaller fragments without spin. Its barriers differed from our DFT code's by a mean 0.004 eV (0.6% of their mean size), and by at most 0.03."], "outcome": "On the lowest proposed path DFT couldn't converge this step's saddle, so the barrier is only an estimate, which may be too high or too low. The top is no stationary point: DFT relaxed it with its reacting coordinates held where PET-MAD's path was highest, and with springs on any other bond within the adsorbate that was about to part. ", "reaction_energy_eV": {"rev-vdW-DF2": 2.11, "r²SCAN+rVV10": 2.26, "optB88-vdW": 2.06, "RPBE": 1.79, "range": "0.47 eV, 23% of their mean size (0.20 eV without RPBE)", "signs": "agree"}, "in_rev-vdW-DF2": {"apart": {"MoO2Cl2*": "Mo to 4 Mo; Cl to 3 Mo; Cl to 2 Mo; O to 3 Mo; O to 2 Mo", "H*": "H to 3 Mo", "MoO2Cl*": "Mo to 4 Mo; Cl to 1 Mo; O to 3 Mo (×2)", "HCl*": "Cl to 1 Mo"}, "at_the_top": {"bonds_to_the_slab_Å": {"Mo1–Mo(s)": [2.46, 2.52, 2.81, 3.4], "Cl2–Mo(s)": [2.67, 2.76], "Cl3–Mo(s)": [2.53, 2.7], "O4–Mo(s)": [2.13, 2.14], "O5–Mo(s)": [2.06, 2.12], "H6–Mo(s)": [2.14]}, "own_bonds_Å": {"Mo1–Cl3": 2.67, "Mo1–O4": 1.94, "Mo1–O5": 2.0, "Cl2–H6": 1.35}, "bader_charge_e": -2.05, "bader_charges_e": {"Mo1": 0.97, "Cl2": -0.4, "Cl3": -0.6, "O4": -1.08, "O5": -1.07, "H6": 0.15}, "work_function_eV": {"clean": 4.84, "with_it": 4.48}, "d_band_centre_of_the_bonded_atoms_when_clean_eV": -0.21, "largest_move_of_a_slab_atom_Å": 0.21, "wavenumbers_cm-1": "509i 296i 70 75 84 99 108 126 201 204 227 258 290 371 406 467 535 1809", "structure_Å": "Mo1 0.00 0.00 1.90; Cl2 -2.27 -3.70 2.36; Cl3 2.17 -1.50 2.30; O4 -1.93 0.00 1.76; O5 1.43 1.36 1.59; H6 -2.96 -2.71 1.75; Mo(s) 0.99 -1.41 0.06; Mo(s) 0.12 1.47 -0.07; Mo(s) -1.70 -1.27 0.06; Mo(s) -2.65 1.25 0.18; Mo(s) -3.56 -3.83 0.03; Mo(s) -0.83 -3.92 0.02; Mo(s) 3.71 -1.33 0.10; Mo(s) 2.85 1.24 0.10"}}, "run_times": ["a search for a fragment's poses with the learned potential PET-MAD (69 atoms): 303 s on 16 vCPUs (AMD EPYC).", "a search for a step's saddles with the learned potential PET-MAD (70 atoms): 1,045 s on 16 vCPUs (AMD EPYC).", "rev-vdW-DF2 search for a saddle and its ends in our DFT code, with the learned potential PET-MAD choosing the steps (70 atoms): 1,408 s on 16 vCPUs (AMD EPYC).", "rev-vdW-DF2 relaxation of a slab in our DFT code (64 atoms): 29 s on 16 vCPUs (AMD EPYC).", "rev-vdW-DF2 single point on a slab in our DFT code, with a search for lower electronic states, 3 runs (64 to 70 atoms): 26 to 284 s each on 16 vCPUs (AMD EPYC).", "r²SCAN+rVV10 single point on a slab in our DFT code, with a search for lower electronic states, 2 runs (64 to 70 atoms): 130 to 150 s each on 16 vCPUs (AMD EPYC).", "optB88-vdW single point on a slab in our DFT code, with a search for lower electronic states, 2 runs (64 to 70 atoms): 62 to 68 s each on 16 vCPUs (AMD EPYC).", "RPBE single point on a slab in our DFT code, with a search for lower electronic states, 2 runs (64 to 70 atoms): 35 to 42 s each on 16 vCPUs (AMD EPYC).", "searches for saddles and their ends with a learned potential, and not DFT (70 atoms): 27 s on one shared H100.", "rev-vdW-DF2 force constants of an adsorbate by finite differences in our DFT code (70 atoms): 559 s on 16 vCPUs (AMD EPYC)."]}